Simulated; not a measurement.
{"formula": "TaO2", "space_group": "I4_1/a", "property": "infrared spectrum", "method": {"name": "r²SCAN, from the harmonic vibrations at Γ and the Born charges", "program": "dft", "known_error": "In our tests of r²SCAN on 200 measured infrared and Raman lines of 41 crystals, half of the frequencies were within 1.6% and nine in ten within 7%, soft ones worst, but no intensity was compared with a measurement."}, "notes": ["By symmetry, the optical modes are 18Ag + 18Bg + 18Eg, seen in Raman spectra alone; 17Au + 17Eu, seen in infrared spectra alone; and 18Bu, seen in neither.", "Only a few kinds of bond are examined in naming a mode's motion, so it may also stretch others.", "The lines are at their harmonic, transverse frequencies. Stability away from Γ wasn't calculated. Intensities are areas, averaged over directions and for a mole of the formula as it's written. A relative one has the largest as 100, and is null where symmetry forbids the line. Brackets give the direction of the field that is absorbed. Only the main shares of the kinetic energy are given.", "The values leave out spin–orbit coupling."], "structure": {"origin_choice": 2, "cell": {"a": 13.748, "c": 5.946}, "sites": [["Ta", "16f", 0.1152, 0.1244, 0.4745], ["Ta", "16f", 0.1252, 0.3834, 0.2236], ["O", "16f", 0.0121, 0.3742, 0.9901], ["O", "16f", 0.0263, 0.3756, 0.503], ["O", "16f", 0.1249, 0.0246, 0.7488], ["O", "16f", 0.125, 0.012, 0.2574]], "relaxed_in": "r²SCAN", "starting_structure": "a calculated one from the Open Quantum Materials Database"}, "values": {"infrared_active_lines": 34, "strongest_line_cm-1": 587, "its_intensity_km_per_mol": 1362, "total_intensity_km_per_mol": 3743, "highest_polar_longitudinal_frequency_cm-1": 774, "lines": [{"frequency_cm-1": 54, "symmetry": "Ag", "relative_intensity": null, "raman_active": true, "kinetic_energy": "Ta 93%"}, {"frequency_cm-1": 55, "symmetry": "Bg", "relative_intensity": null, "raman_active": true, "kinetic_energy": "Ta 94%"}, {"frequency_cm-1": 76, "symmetry": "Eg", "relative_intensity": null, "raman_active": true, "kinetic_energy": "Ta 90%"}, {"frequency_cm-1": 77, "symmetry": "Ag", "relative_intensity": null, "raman_active": true, "kinetic_energy": "Ta 93%"}, {"frequency_cm-1": 78, "symmetry": "Eu (⊥ c)", "relative_intensity": 0, "raman_active": false, "kinetic_energy": "Ta 94%"}, {"frequency_cm-1": 79, "symmetry": "Bg", "relative_intensity": null, "raman_active": true, "kinetic_energy": "Ta 94%"}, {"frequency_cm-1": 82, "symmetry": "Au (∥ c)", "relative_intensity": 0, "raman_active": false, "kinetic_energy": "Ta 66%, O 34%"}, {"frequency_cm-1": 86, "symmetry": "Eg", "relative_intensity": null, "raman_active": true, "kinetic_energy": "Ta 74%, O 26%"}, {"frequency_cm-1": 91, "symmetry": "Bu", "relative_intensity": null, "raman_active": false, "kinetic_energy": "Ta 86%"}, {"frequency_cm-1": 99, "symmetry": "Bu", "relative_intensity": null, "raman_active": false, "kinetic_energy": "Ta 87%"}, {"frequency_cm-1": 112, "symmetry": "Eu (⊥ c)", "relative_intensity": 13, "raman_active": false, "kinetic_energy": "Ta 79%, O 21%"}, {"frequency_cm-1": 112, "symmetry": "Bg", "relative_intensity": null, "raman_active": true, "kinetic_energy": "Ta 71%, O 29%"}, {"frequency_cm-1": 114, "symmetry": "Ag", "relative_intensity": null, "raman_active": true, "kinetic_energy": "Ta 79%, O 21%"}, {"frequency_cm-1": 130, "symmetry": "Bg", "relative_intensity": null, "raman_active": true, "kinetic_energy": "O 89%"}, {"frequency_cm-1": 134, "symmetry": "Bg", "relative_intensity": null, "raman_active": true, "kinetic_energy": "Ta 98%"}, {"frequency_cm-1": 138, "symmetry": "Eu (⊥ c)", "relative_intensity": 0, "raman_active": false, "kinetic_energy": "Ta 98%"}, {"frequency_cm-1": 138, "symmetry": "Ag", "relative_intensity": null, "raman_active": true, "kinetic_energy": "Ta 98%"}, {"frequency_cm-1": 144, "symmetry": "Au (∥ c)", "relative_intensity": 0, "raman_active": false, "kinetic_energy": "Ta 66%, O 34%"}, {"frequency_cm-1": 146, "symmetry": "Eg", "relative_intensity": null, "raman_active": true, "kinetic_energy": "Ta 70%, O 30%"}, {"frequency_cm-1": 147, "symmetry": "Bu", "relative_intensity": null, "raman_active": false, "kinetic_energy": "Ta 76%, O 24%"}, {"frequency_cm-1": 166, "symmetry": "Au (∥ c)", "relative_intensity": 0, "raman_active": false, "kinetic_energy": "Ta 91%"}, {"frequency_cm-1": 167, "symmetry": "Eg", "relative_intensity": null, "raman_active": true, "kinetic_energy": "Ta 94%"}, {"frequency_cm-1": 167, "symmetry": "Bu", "relative_intensity": null, "raman_active": false, "kinetic_energy": "Ta 95%"}, {"frequency_cm-1": 174, "symmetry": "Au (∥ c)", "relative_intensity": 0, "raman_active": false, "kinetic_energy": "Ta 88%"}, {"frequency_cm-1": 178, "symmetry": "Eg", "relative_intensity": null, "raman_active": true, "kinetic_energy": "Ta 88%"}, {"frequency_cm-1": 182, "symmetry": "Bu", "relative_intensity": null, "raman_active": false, "kinetic_energy": "Ta 95%"}, {"frequency_cm-1": 188, "symmetry": "Au (∥ c)", "relative_intensity": 0, "raman_active": false, "kinetic_energy": "Ta 51%, O 49%"}, {"frequency_cm-1": 192, "symmetry": "Eg", "relative_intensity": null, "raman_active": true, "kinetic_energy": "O 62%, Ta 38%"}, {"frequency_cm-1": 195, "symmetry": "Bu", "relative_intensity": null, "raman_active": false, "kinetic_energy": "O 83%, Ta 17%"}, {"frequency_cm-1": 201, "symmetry": "Ag", "relative_intensity": null, "raman_active": true, "kinetic_energy": "O 77%, Ta 23%"}, {"frequency_cm-1": 207, "symmetry": "Eu (⊥ c)", "relative_intensity": 39, "raman_active": false, "kinetic_energy": "O 59%, Ta 41%"}, {"frequency_cm-1": 215, "symmetry": "Bg", "relative_intensity": null, "raman_active": true, "kinetic_energy": "Ta 71%, O 29%"}, {"frequency_cm-1": 216, "symmetry": "Ag", "relative_intensity": null, "raman_active": true, "kinetic_energy": "Ta 58%, O 42%"}, {"frequency_cm-1": 221, "symmetry": "Bu", "relative_intensity": null, "raman_active": false, "kinetic_energy": "O 81%, Ta 19%"}, {"frequency_cm-1": 237, "symmetry": "Eu (⊥ c)", "relative_intensity": 4, "raman_active": false, "kinetic_energy": "O 80%, Ta 20%"}, {"frequency_cm-1": 237, "symmetry": "Eg", "relative_intensity": null, "raman_active": true, "kinetic_energy": "O 77%, Ta 23%"}, {"frequency_cm-1": 239, "symmetry": "Eu (⊥ c)", "relative_intensity": 5, "raman_active": false, "kinetic_energy": "Ta 51%, O 49%"}, {"frequency_cm-1": 250, "symmetry": "Au (∥ c)", "relative_intensity": 0, "raman_active": false, "kinetic_energy": "Ta 82%, O 18%"}, {"frequency_cm-1": 251, "symmetry": "Eg", "relative_intensity": null, "raman_active": true, "kinetic_energy": "Ta 85%, O 15%"}, {"frequency_cm-1": 251, "symmetry": "Bu", "relative_intensity": null, "raman_active": false, "kinetic_energy": "Ta 88%"}, {"frequency_cm-1": 252, "symmetry": "Bg", "relative_intensity": null, "raman_active": true, "kinetic_energy": "Ta 96%"}, {"frequency_cm-1": 255, "symmetry": "Au (∥ c)", "relative_intensity": 0, "raman_active": false, "kinetic_energy": "O 76%, Ta 24%"}, {"frequency_cm-1": 258, "symmetry": "Bg", "relative_intensity": null, "raman_active": true, "kinetic_energy": "O 88%"}, {"frequency_cm-1": 267, "symmetry": "Eu (⊥ c)", "relative_intensity": 0, "raman_active": false, "kinetic_energy": "Ta 91%"}, {"frequency_cm-1": 271, "symmetry": "Ag", "relative_intensity": null, "raman_active": true, "kinetic_energy": "O 89%"}, {"frequency_cm-1": 274, "symmetry": "Bg", "relative_intensity": null, "raman_active": true, "kinetic_energy": "O 94%"}, {"frequency_cm-1": 277, "symmetry": "Ag", "relative_intensity": null, "raman_active": true, "kinetic_energy": "Ta 89%"}, {"frequency_cm-1": 279, "symmetry": "Eu (⊥ c)", "relative_intensity": 9, "raman_active": false, "kinetic_energy": "O 87%"}, {"frequency_cm-1": 284, "symmetry": "Bu", "relative_intensity": null, "raman_active": false, "kinetic_energy": "O 99%"}, {"frequency_cm-1": 291, "symmetry": "Eg", "relative_intensity": null, "raman_active": true, "kinetic_energy": "O 99%"}, {"frequency_cm-1": 292, "symmetry": "Au (∥ c)", "relative_intensity": 2, "raman_active": false, "kinetic_energy": "O 99%"}, {"frequency_cm-1": 295, "symmetry": "Bg", "relative_intensity": null, "raman_active": true, "kinetic_energy": "O 83%, Ta 17%"}, {"frequency_cm-1": 295, "symmetry": "Ag", "relative_intensity": null, "raman_active": true, "kinetic_energy": "O 76%, Ta 24%"}, {"frequency_cm-1": 305, "symmetry": "Au (∥ c)", "relative_intensity": 44, "raman_active": false, "kinetic_energy": "O 84%, Ta 16%", "motion": "stretches Ta–O"}, {"frequency_cm-1": 318, "symmetry": "Eu (⊥ c)", "relative_intensity": 0, "raman_active": false, "kinetic_energy": "O 100%"}, {"frequency_cm-1": 347, "symmetry": "Au (∥ c)", "relative_intensity": 0, "raman_active": false, "kinetic_energy": "O 90%"}, {"frequency_cm-1": 349, "symmetry": "Eg", "relative_intensity": null, "raman_active": true, "kinetic_energy": "O 92%"}, {"frequency_cm-1": 359, "symmetry": "Bu", "relative_intensity": null, "raman_active": false, "kinetic_energy": "O 94%"}, {"frequency_cm-1": 371, "symmetry": "Eg", "relative_intensity": null, "raman_active": true, "kinetic_energy": "O 92%", "motion": "stretches Ta–O"}, {"frequency_cm-1": 373, "symmetry": "Bu", "relative_intensity": null, "raman_active": false, "kinetic_energy": "O 93%"}, {"frequency_cm-1": 385, "symmetry": "Eu (⊥ c)", "relative_intensity": 0, "raman_active": false, "kinetic_energy": "O 93%", "motion": "stretches Ta–O"}, {"frequency_cm-1": 386, "symmetry": "Ag", "relative_intensity": null, "raman_active": true, "kinetic_energy": "O 94%", "motion": "stretches Ta–O"}, {"frequency_cm-1": 387, "symmetry": "Bg", "relative_intensity": null, "raman_active": true, "kinetic_energy": "O 92%", "motion": "stretches Ta–O"}, {"frequency_cm-1": 391, "symmetry": "Eg", "relative_intensity": null, "raman_active": true, "kinetic_energy": "O 94%"}, {"frequency_cm-1": 394, "symmetry": "Au (∥ c)", "relative_intensity": 0, "raman_active": false, "kinetic_energy": "O 94%"}, {"frequency_cm-1": 414, "symmetry": "Ag", "relative_intensity": null, "raman_active": true, "kinetic_energy": "O 98%", "motion": "stretches Ta–O"}, {"frequency_cm-1": 417, "symmetry": "Eu (⊥ c)", "relative_intensity": 1, "raman_active": false, "kinetic_energy": "O 93%", "motion": "stretches Ta–O"}, {"frequency_cm-1": 422, "symmetry": "Ag", "relative_intensity": null, "raman_active": true, "kinetic_energy": "O 93%"}, {"frequency_cm-1": 423, "symmetry": "Bg", "relative_intensity": null, "raman_active": true, "kinetic_energy": "O 97%", "motion": "stretches Ta–O"}, {"frequency_cm-1": 427, "symmetry": "Eu (⊥ c)", "relative_intensity": 0, "raman_active": false, "kinetic_energy": "O 97%", "motion": "stretches Ta–O"}, {"frequency_cm-1": 430, "symmetry": "Bu", "relative_intensity": null, "raman_active": false, "kinetic_energy": "O 94%", "motion": "stretches Ta–O"}, {"frequency_cm-1": 433, "symmetry": "Bg", "relative_intensity": null, "raman_active": true, "kinetic_energy": "O 93%", "motion": "stretches Ta–O"}, {"frequency_cm-1": 433, "symmetry": "Ag", "relative_intensity": null, "raman_active": true, "kinetic_energy": "O 96%"}, {"frequency_cm-1": 444, "symmetry": "Au (∥ c)", "relative_intensity": 6, "raman_active": false, "kinetic_energy": "O 98%", "motion": "stretches Ta–O"}, {"frequency_cm-1": 457, "symmetry": "Eg", "relative_intensity": null, "raman_active": true, "kinetic_energy": "O 97%", "motion": "stretches Ta–O"}, {"frequency_cm-1": 457, "symmetry": "Bu", "relative_intensity": null, "raman_active": false, "kinetic_energy": "O 97%", "motion": "stretches Ta–O"}, {"frequency_cm-1": 466, "symmetry": "Eg", "relative_intensity": null, "raman_active": true, "kinetic_energy": "O 98%", "motion": "stretches Ta–O"}, {"frequency_cm-1": 468, "symmetry": "Bg", "relative_intensity": null, "raman_active": true, "kinetic_energy": "O 98%", "motion": "stretches Ta–O"}, {"frequency_cm-1": 470, "symmetry": "Au (∥ c)", "relative_intensity": 0, "raman_active": false, "kinetic_energy": "O 99%", "motion": "stretches Ta–O"}, {"frequency_cm-1": 472, "symmetry": "Ag", "relative_intensity": null, "raman_active": true, "kinetic_energy": "O 98%", "motion": "stretches Ta–O"}, {"frequency_cm-1": 474, "symmetry": "Eu (⊥ c)", "relative_intensity": 0, "raman_active": false, "kinetic_energy": "O 98%", "motion": "stretches Ta–O"}, {"frequency_cm-1": 474, "symmetry": "Bu", "relative_intensity": null, "raman_active": false, "kinetic_energy": "O 98%", "motion": "stretches Ta–O"}, {"frequency_cm-1": 581, "symmetry": "Ag", "relative_intensity": null, "raman_active": true, "kinetic_energy": "O 96%", "motion": "stretches Ta–O"}, {"frequency_cm-1": 581, "symmetry": "Au (∥ c)", "relative_intensity": 0, "raman_active": false, "kinetic_energy": "O 97%", "motion": "stretches Ta–O"}, {"frequency_cm-1": 582, "symmetry": "Eg", "relative_intensity": null, "raman_active": true, "kinetic_energy": "O 97%", "motion": "stretches Ta–O"}, {"frequency_cm-1": 582, "symmetry": "Bg", "relative_intensity": null, "raman_active": true, "kinetic_energy": "O 96%", "motion": "stretches Ta–O"}, {"frequency_cm-1": 584, "symmetry": "Bu", "relative_intensity": null, "raman_active": false, "kinetic_energy": "O 97%", "motion": "stretches Ta–O"}, {"frequency_cm-1": 587, "symmetry": "Eu (⊥ c)", "relative_intensity": 100, "raman_active": false, "kinetic_energy": "O 96%", "motion": "stretches Ta–O"}, {"frequency_cm-1": 593, "symmetry": "Ag", "relative_intensity": null, "raman_active": true, "kinetic_energy": "O 96%", "motion": "stretches Ta–O"}, {"frequency_cm-1": 595, "symmetry": "Bg", "relative_intensity": null, "raman_active": true, "kinetic_energy": "O 98%", "motion": "stretches Ta–O"}, {"frequency_cm-1": 599, "symmetry": "Eu (⊥ c)", "relative_intensity": 18, "raman_active": false, "kinetic_energy": "O 97%", "motion": "stretches Ta–O"}, {"frequency_cm-1": 620, "symmetry": "Bu", "relative_intensity": null, "raman_active": false, "kinetic_energy": "O 97%", "motion": "stretches Ta–O"}, {"frequency_cm-1": 625, "symmetry": "Eg", "relative_intensity": null, "raman_active": true, "kinetic_energy": "O 97%", "motion": "stretches Ta–O"}, {"frequency_cm-1": 628, "symmetry": "Au (∥ c)", "relative_intensity": 5, "raman_active": false, "kinetic_energy": "O 97%", "motion": "stretches Ta–O"}, {"frequency_cm-1": 662, "symmetry": "Ag", "relative_intensity": null, "raman_active": true, "kinetic_energy": "O 100%", "motion": "stretches Ta–O"}, {"frequency_cm-1": 722, "symmetry": "Au (∥ c)", "relative_intensity": 9, "raman_active": false, "kinetic_energy": "O 99%", "motion": "stretches Ta–O"}, {"frequency_cm-1": 722, "symmetry": "Eg", "relative_intensity": null, "raman_active": true, "kinetic_energy": "O 99%", "motion": "stretches Ta–O"}, {"frequency_cm-1": 723, "symmetry": "Bu", "relative_intensity": null, "raman_active": false, "kinetic_energy": "O 99%", "motion": "stretches Ta–O"}, {"frequency_cm-1": 726, "symmetry": "Eu (⊥ c)", "relative_intensity": 13, "raman_active": false, "kinetic_energy": "O 98%", "motion": "stretches Ta–O"}, {"frequency_cm-1": 730, "symmetry": "Ag", "relative_intensity": null, "raman_active": true, "kinetic_energy": "O 98%", "motion": "stretches Ta–O"}, {"frequency_cm-1": 730, "symmetry": "Bg", "relative_intensity": null, "raman_active": true, "kinetic_energy": "O 98%", "motion": "stretches Ta–O"}, {"frequency_cm-1": 764, "symmetry": "Eu (⊥ c)", "relative_intensity": 1, "raman_active": false, "kinetic_energy": "O 99%", "motion": "stretches Ta–O"}, {"frequency_cm-1": 770, "symmetry": "Au (∥ c)", "relative_intensity": 1, "raman_active": false, "kinetic_energy": "O 96%", "motion": "stretches Ta–O"}, {"frequency_cm-1": 774, "symmetry": "Eg", "relative_intensity": null, "raman_active": true, "kinetic_energy": "O 96%", "motion": "stretches Ta–O"}, {"frequency_cm-1": 778, "symmetry": "Bu", "relative_intensity": null, "raman_active": false, "kinetic_energy": "O 96%", "motion": "stretches Ta–O"}, {"frequency_cm-1": 790, "symmetry": "Bg", "relative_intensity": null, "raman_active": true, "kinetic_energy": "O 100%", "motion": "stretches Ta–O"}]}, "ground_state": {"method": "r²SCAN", "program": "dft", "energy_above_hull_meV_per_atom": 44, "magnetic_order": "none"}, "notes_on_the_results": {"notes": ["The Born charges, as means over directions and each element's atoms, are 4.96 for Ta and −2.48 for O. A line's dipole needn't follow from the mean Born charges, since their principal values run from 2.61 to 7.53 for Ta and from −4.51 to −0.47 for O.", "The remaining notes are on the crystal's structure and ground state.", "At its size, the gap in r²SCAN is typically 20 to 40% too narrow, by our tests, and can be under half the real one."]}, "run_times": {"this_property": ["r²SCAN DFPT Γ-point phonons, permittivity and Born charges with their ground state (48 atoms, 48 k-points, further k-points of its own for the field's response): 6.9 min on 16 vCPUs (Intel Xeon)."]}}